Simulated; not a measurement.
{"formula": "SiSe2", "space_group": "Ibam", "property": "point defect", "of": {"defect": "Al on Si's site"}, "method": {"name": "HSE06 supercell at one k-point, with the atoms relaxed from where r²SCAN+rVV10 left them after a search in PBEsol, and corrected for its size", "program": "VASP 6.6.1, with our DFT code for the band gap and the permittivities, and pydefect 0.10.1 for the correction", "known_error": "Only two deep acceptors' levels were checked, which were 0.06 and 0.13 eV deeper than measured; it binds localised holes less deeply than our study in r²SCAN, by up to 2 eV in the widest gaps; those tests had no relaxation in the hybrid."}, "notes": ["Charges from +1 to −1 were calculated, in a supercell of 48 atoms whose images lie 11.7 Å apart. There, at one mean-value k-point, away from Γ, VASP relaxed nine defect structures with PBEsol, and then, with r²SCAN+rVV10, the best at each charge that the defect held. A relaxation stops, often at its first step in the second functional, once it is predicted to gain under 4 meV more in the first or 8 meV in the second, and that gain is counted. One that runs out of steps may have up to 50 meV left. The size correction (after Kumagai and Oba) uses a static permittivity of 4.3 to 9.2 by axis.", "Only the nearest neighbours are listed, so longer bonds may be left out.", "The remaining notes are on the crystal's structure and ground state.", "A real form can lie above another if it is made at high pressure or temperature. DFT can also misrank two forms, as r²SCAN puts rutile above anatase, and hcp Co above bcc.", "The gap in r²SCAN+rVV10 is typically 20 to 30% too narrow, by our tests."], "caution": "Some of these results are doubtful; see the notes after them.", "values": {"host_band_gap_eV": 2.7, "stable_charges": [0, -1], "further_charges_may_be_stable": true, "transition_levels": [{"charges": "0/-1", "above_valence_band_eV": null, "below_conduction_band_eV": null}]}, "structure": {"cell": {"a": 5.999, "b": 9.57, "c": 5.849}, "sites": [["Si", "4a", 0, 0, 0.25], ["Se", "8j", 0.2146, 0.1244, 0]], "relaxed_in": "r²SCAN+rVV10", "starting_structure": "a measured one from the Crystallography Open Database"}, "ground_state": {"method": "r²SCAN+rVV10", "program": "our DFT code", "energy_above_hull_meV_per_atom": 15, "magnetic_order": "none"}, "notes_on_the_results": {"notes": ["VASP then relaxed the perfect cell and four of the defect's structures in HSE06, on the same lattice but without dispersion forces. The perfect cell's atoms moved by up to 0.02 Å, which gained 0.06 eV, and the defect's structures were given the same moves beforehand. The valence-band top is the perfect cell's highest level, moved by r²SCAN's step from its k-point to the true top. The gap of 2.70 eV is HSE06's by our DFT code on r²SCAN's structure, plus the 0.08 eV by which relaxing widened it at the cell's k-point.", "With r²SCAN+rVV10, VASP also ran the states that are stable or nearly so in a larger supercell, of 96 atoms whose images lie 15.1 Å apart, but at a charge of 0, a carrier that was held in the first cell didn't stay localised there. So they all keep the first cell's energies, of which that state's is less sure than usual.", "As the Fermi level rises through the gap, the defect's charge goes from 0 to −1. (0/−1) isn't settled: at a charge of 0, the study in r²SCAN, with self-interaction taken out, traps its hole, and the hybrid binds it less than that study does, and by under 0.6 eV if at all, starting from a structure from that study. It isn't known whether the defect can turn positive.", "Counting from the valence-band top, the study from r²SCAN+rVV10's energies, in HSE06's gap of 2.62 eV on r²SCAN's structure, has (0/−1) at 0.87 eV. That study's energy at a charge of 0 isn't plain r²SCAN's, whose self-interaction tends to spread a carrier. The trapped hole's energy is taken from its orbital, as calculated in the same structure without that carrier. Not all of that study's levels are settled.", "At a charge of −1, it has 4 Se at 2.38 Å and 1 Si at 2.90 Å, where Si had 4 Se at 2.27 Å and 1 Si at 2.92 Å.", "The defect's own relaxation in HSE06 gained 0.00 eV at +1 and 0.00 eV at −1. With self-interaction taken out, the study in r²SCAN traps a hole 0.87 eV from the valence-band top, at a charge of 0. Methods can differ by half an eV or more on such a carrier, even on one structure.", "These further numbers aren't settled. A state at a charge of 0 isn't counted, since a carrier is bound less than in r²SCAN with its self-interaction taken out. If it is counted, then by HSE06's own states, at +1, 0 and −1, (0/−1) lies 0.55 eV above the valence-band top.", "No starting structure put a second hole into the first one's distortion, so a state with two may lie lower than any here, which would deepen its level or add one.", "HSE06 often makes so wide a gap too narrow, by a few tenths of an eV or, in the widest, by over 2 eV, so levels may lie further from one edge or both than is given, and one just inside the true gap may be missed.", "The remaining notes are on the crystal's structure and ground state.", "The crystal lies 15 meV per atom above another structure of this formula, one built by analogy with a form of SiS₂, in space group P2_1/c, whose strongest bonds, judged by their lengths, form layers."]}, "run_times": {"this_property": ["Our DFT code, r²SCAN single point, 2 runs (6 atoms): 4 s (72 k-points) and 8 s (245 k-points) on 4 vCPUs (Intel Xeon 6975P-C).", "Our DFT code, r²SCAN single point with band energies, 3 runs (6 atoms): from 4 s (5×5×5 k-mesh, bands at 4 k-points) to 15 s (72 k-points, bands at 78 k-points) on 4 vCPUs, summing to 25 s.", "Our DFT code, HSE06 single point with band energies (6 atoms, 4×4×4 k-mesh, bands at 2 k-points): 30 s on 16 vCPUs (Intel Xeon).", "Our DFT code, r²SCAN DFPT Γ-point phonons, permittivity and Born charges with their ground state (6 atoms, 5×5×5 k-mesh, further k-points of its own for the field's response): 60 s on 4 vCPUs (Intel Xeon Platinum 8488C).", "pydefect, finite-size charge corrections, 20 runs: 2 to 3 s each on 4 vCPUs, summing to 43 s.", "Its runs, timed or not, include those on the perfect crystal, and the semilocal search for the defect's structures."]}}